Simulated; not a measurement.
{"formula": "ZnSnSb2", "space_group": "I-42d", "property": "relaxed structure and ground state", "method": {"name": "PBE", "program": "dft", "in_general": "The crystal is relaxed with density functional theory in a plane-wave PAW code, using PBE, a GGA functional, with spin. DFT starts from a learned potential's guess (PET-MAD or PET-OMat) where that lies near the starting structure, and from the starting structure too where the guess goes far. A few collinear magnetic orders are tried wherever a moment survives, and the relaxation keeps the starting symmetry unless such an order lowers it. All this is at 0 K, for perfectly ordered crystals, without zero-point energy, spin–orbit coupling, a Hubbard U or long-range dispersion forces."}, "structure": {"cell": {"a": 6.385, "c": 12.83}, "sites": [["Zn", "4a", 0, 0, 0], ["Sn", "4b", 0, 0, 0.5], ["Sb", "8d", 0.2238, 0.25, 0.125]], "relaxed_in": "PBE", "starting_structure": "a calculated one from the Materials Project", "before_relaxation": {"space_group": "I-42d", "cell": {"a": 6.312, "c": 12.686}, "sites": [["Zn", "4a", 0, 0, 0], ["Sn", "4b", 0, 0, 0.5], ["Sb", "8d", 0.2242, 0.25, 0.125]]}}, "values": {"volume_Å3_per_atom": 32.69, "density_g_per_cm3": 5.43, "formation_energy_eV_per_atom": -0.063, "band_gap_eV": 0.0, "magnetic_order": "none"}, "notes_on_the_results": {"notes": ["Relaxed ZnSnSb₂: space group I-42d, 8 atoms in the primitive cell, 32.69 Å³ per atom, 5.43 g/cm³", "Neighbours: Zn has 4 Sb at 2.68 Å [tetrahedron]. Sn has 4 Sb at 2.87 Å [tetrahedron]. Sb has 2 Zn at 2.68 Å and 2 Sn at 2.87 Å.", "Formation energy: −0.063 eV per atom, from hcp Zn (space group P6_3/mmc), grey Sn (space group Fd-3m) and rhombohedral Sb (space group R-3m).", "Magnetism: no moments survive from a start with parallel spins.", "Band gap (PBE): none, or under 0.05 eV, as the valence and conduction bands touch or nearly do. The density of states at the Fermi level, averaged over about 0.1 eV, is under 0.02 per eV per atom."]}, "run_times": {"this_calculation": ["PBE single point, 4 runs (8 atoms): from 6 s (147 k-points, light settings) to 29 s (36 k-points, spin-polarised) on 4 vCPUs, summing to 59 s.", "PBE relaxation (8 atoms, 147 k-points, 5 steps): 32 s on 4 vCPUs (AMD EPYC).", "PBE single point with band energies, 2 runs (8 atoms, 200 k-points): 11 s (bands at 4 k-points) and 27 s (bands at 99 k-points) on 4 vCPUs (AMD EPYC).", "PBE single point with band energies (8 atoms, 200 k-points, bands at 278 k-points): 23 s on 16 vCPUs (AMD EPYC).", "Together these used 15 vCPU-minutes."]}}